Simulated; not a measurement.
{"formula": "CrFeRh", "space_group": "I4mm", "property": "orbital make-up of the electronic states", "method": {"name": "r²SCAN, with Löwdin's projections of the states", "program": "our DFT code", "known_error": "In our tests on 61 crystals, our DFT code and VASP agreed within 0.05 eV on a centre and 1 point on a share nine times in ten, but another choice of orbitals often changes a share by 10 to 60% of itself, and typically moves a centre by 0.1 eV, or by 0.3 for an early metal's d and 0.7 for a metal's p."}, "notes": ["Our DFT code projects the states on free atoms' orbitals, made orthogonal by Löwdin's method, and our own script averages over energy, so counts and shares are approximate.", "A shell's centre is the mean energy of the middle 80% of its filled states, over all its element's atoms, and its marks are the means around their 10% and 90% points. Its count includes its share of the bonds, so a formally empty shell has one too.", "Energies are from the Fermi level, and states are counted down to −12 eV, or −17 for Cr 3d. A shell may have gaps between its marks, so its centre is a mean and needn't be a level. Weight in a distant band can pull a mark far out, and the centre too.", "Densities of states are of both spins, and are converged to about 5%, except beside narrow peaks and in dips. Those at the Fermi level are averaged over about 0.1 eV, so beside a steep edge they take in its tail.", "The rest of the states lies in shells that aren't named, such as most elements' outer s, or in no orbital, as between the atoms. Most metals' empty p shells aren't projected on, so their neighbours' counts and shares take in part of that weight.", "The remaining notes are on the crystal's structure and ground state.", "r²SCAN puts the magnetic metals Cr, Fe and Co too low in energy beside many of their compounds, so one that has been made can seem unstable, most of all where that element is among its competing phases.", "r²SCAN can give a metal moments that are too large, or that the real one lacks, and can choose the wrong order.", "r²SCAN's large moments on Cr made several metals' volumes over 5% too large in our tests."], "caution": "The crystal's structure or ground state is in some doubt; see the notes after the results.", "structure": {"cell": {"a": 3.055, "c": 8.607}, "sites": [["Cr", "2a", 0, 0, 0], ["Fe", "2a", 0, 0, 0.3495], ["Rh", "2a", 0, 0, 0.6822]], "relaxed_in": "r²SCAN", "starting_structure": "a calculated one from the Alexandria database"}, "values": {"filled_shells": {"Cr 3d": {"electrons_per_atom": 5.0, "centre_eV": -2.31, "lower_mark_eV": -4.6, "upper_mark_eV": -0.6}, "Fe 3d": {"electrons_per_atom": 6.5, "centre_eV": -3.76, "lower_mark_eV": -5.3, "upper_mark_eV": -1.5}, "Rh 4d": {"electrons_per_atom": 8.4, "centre_eV": -2.97, "lower_mark_eV": -5.0, "upper_mark_eV": -1.1}}, "states_at_the_fermi_level_per_eV_per_atom": 0.22, "mean_states_per_eV_per_atom_in_ranges_from_the_fermi_level": {"−1.5 to 0 eV": 0.94, "−0.3 to 0 eV": 0.31, "0 to 0.3 eV": 0.41, "0 to 1.5 eV": 1.14}, "shares_at_the_fermi_level_percent": {"Cr 3d": 33, "Rh 4d": 22, "Fe 3d": 16, "the rest": 29}, "states_at_the_fermi_level_per_eV_per_atom_of_its_element": {"Cr 3d": 0.21, "Fe 3d": 0.11, "Rh 4d": 0.14}}, "ground_state": {"method": "r²SCAN", "program": "our DFT code", "energy_above_hull_meV_per_atom": 135, "magnetic_order": "antiferromagnetic"}, "notes_on_the_results": {"notes": ["Within 1.5 eV of the Fermi level the density of states, per eV and atom and averaged over about 0.1 eV, is highest (2.02) at +1.05 eV. It stays above half of that from +0.38 to +1.33 eV. Within 1.5 eV of the Fermi level it is lowest (0.17) at +0.05 eV.", "The remaining notes are on the crystal's structure and ground state.", "The crystal's relaxation moved far from the starting structure.", "The crystal's relaxation began in space group Imm2 with 3 atoms in the primitive cell, and ended within 0.03 Å of the higher symmetry of space group I4mm.", "The ground state leaves out spin–orbit coupling, which is strong on Rh, and can change or remove the moments, and with them the order and any gap."]}, "run_times": {"this_property": ["Our DFT code, r²SCAN single point with density of states (6 atoms, 576 k-points, 3,528-point k-mesh for the density of states, spin-polarised): 40 s on 16 vCPUs (AMD EPYC)."]}}